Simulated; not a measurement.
{"formula": "NiCo2F6", "space_group": "P4_2/mnm", "property": "phonon spectrum", "method": {"name": "harmonic phonons by finite displacements in r²SCAN+U", "program": "The DFT code for the forces and phonopy 4.13 for the interpolation, with our own scripts for the force constants and sums", "known_error": "In our tests of r²SCAN on magnetic insulators, mostly with a U, the highest optical frequency at Γ, without any longitudinal shift, was typically 1% from the measured one and at worst 35% (17 crystals), and the entropy, which lacks the spins' part, up to 22% too low (4)."}, "notes": ["The force constants are from frozen waves at 6 distinct wavevectors, on a superlattice that is at least 9 Å across.", "The LO–TO splitting is from Born charges and ε∞ found by perturbation theory with PBEsol+U, on the crystal as relaxed in PBEsol+U, with a U of 3.32 eV on Co and 6.2 eV on Ni, so the longitudinal modes and the highest frequency are less sure than the rest.", "The optical frequencies at Γ are without the shift of the longitudinal modes.", "On a superlattice under 10 Å across the displacements may be off by 5% or more, since it has few of the long waves on which they rest.", "The sums over the modes are given whether or not the crystal survives to each temperature, and leave out anharmonicity, thermal expansion and the spins' part.", "An instability between the calculated wavevectors could be missed, as could a weak one to a uniform strain.", "The Debye temperature is that of a Debye spectrum with the same mean frequency, and can lie far from the usual one, which rests on the sound waves.", "The dispersion's lines are in the reciprocal axes of the conventional cell, and run from Γ up to the wave that doubles the primitive cell. A point with * is interpolated, which is least sure for the lowest branches, and can make a real mode imaginary. At ζ = 0 the longitudinal modes have their shift for that direction. On a superlattice under 10 Å across, a low mode with * can be off by half or more, as one was in our test of HfVGe.", "The remaining notes are on the crystal's structure and ground state.", "In our tests on five chlorides and bromides, the gap in r²SCAN with a U was up to 1.5 eV too narrow. We have tested no fluoride, whose gap may be several eV too narrow.", "r²SCAN+U can choose the wrong magnetic order, or give one to a crystal that really has none."], "structure": {"cell": {"a": 4.683, "c": 9.443}, "sites": [["Ni", "2a", 0, 0, 0], ["Co", "4e", 0, 0, 0.3336], ["F", "4f", 0.3018, 0.3018, 0], ["F", "8j", 0.3048, 0.3048, 0.3359]], "relaxed_in": "r²SCAN+U (U = 2.4 eV on Ni and 2.3 eV on Co)", "starting_structure": "a calculated one from the Alexandria database"}, "values": {"has_imaginary_modes": false, "highest_frequency_cm-1": 533, "optical_frequencies_at_gamma_cm-1": [59, 108, 108, 110, 110, 136, 153, 159, 159, 160, 173, 173, 200, 200, 210, 217, 220, 222, 222, 226, 235, 235, 237, 265, 266, 280, 280, 281, 281, 333, 333, 337, 337, 366, 378, 379, 388, 394, 397, 397, 398, 398, 402, 402, 422, 422, 485, 490, 494, 500, 523], "highest_longitudinal_frequency_at_gamma_cm-1": 532, "frequencies_at_zone_boundary_cm-1": {"Z": [53, 53, 53, 53, 92, 92, 117, 117, 142, 142, 173, 173, 174, 174, 188, 188, 188, 188, 197, 197, 198, 198, 234, 234, 263, 263, 266, 266, 283, 283, 300, 300, 305, 305, 351, 351, 381, 381, 387, 387, 392, 392, 396, 396, 413, 413, 416, 416, 481, 481, 505, 505, 516, 516], "M": [74, 74, 102, 102, 115, 115, 117, 117, 136, 136, 146, 146, 153, 153, 158, 158, 173, 173, 186, 186, 237, 237, 238, 238, 250, 250, 267, 267, 283, 283, 321, 321, 342, 342, 348, 348, 364, 364, 368, 368, 376, 376, 398, 398, 402, 402, 422, 422, 488, 488, 490, 490, 494, 494], "A": [85, 85, 92, 92, 98, 98, 137, 137, 156, 156, 162, 162, 163, 163, 164, 164, 164, 164, 174, 174, 196, 196, 205, 205, 277, 277, 300, 300, 302, 302, 311, 311, 313, 313, 356, 356, 361, 361, 372, 372, 377, 377, 392, 392, 412, 412, 416, 416, 486, 486, 492, 492, 496, 496], "X": [102, 102, 115, 115, 125, 125, 131, 131, 139, 139, 143, 143, 167, 167, 176, 176, 182, 182, 201, 201, 206, 206, 218, 218, 267, 267, 268, 268, 275, 275, 293, 293, 327, 327, 332, 332, 355, 355, 362, 362, 372, 372, 406, 406, 436, 436, 438, 438, 482, 482, 484, 484, 531, 531], "R": [108, 108, 109, 109, 130, 130, 130, 130, 135, 135, 167, 167, 170, 170, 182, 182, 182, 182, 187, 187, 195, 195, 208, 208, 250, 250, 257, 257, 310, 310, 311, 311, 311, 311, 324, 324, 360, 360, 363, 363, 369, 369, 421, 421, 423, 423, 434, 434, 468, 468, 513, 513, 517, 517]}, "dispersion_cm-1": {"(ζ, 0, 0)": {"ζ = 0": [0, 0, 0, 59, 108, 108, 110, 110, 137, 153, 159, 159, 160, 173, 177, 200, 210, 217, 220, 222, 222, 225, 226, 235, 236, 237, 265, 266, 280, 281, 281, 284, 333, 334, 337, 337, 366, 378, 379, 388, 394, 397, 397, 398, 398, 402, 402, 422, 485, 490, 494, 500, 523, 532], "ζ = 1/4*": [52, 76, 85, 93, 108, 111, 122, 123, 136, 142, 148, 152, 167, 171, 180, 184, 197, 203, 206, 214, 217, 217, 223, 232, 242, 248, 272, 274, 279, 280, 287, 287, 326, 335, 338, 344, 355, 356, 361, 366, 366, 383, 397, 416, 416, 416, 448, 449, 472, 473, 492, 496, 526, 532], "ζ = 1/2": [102, 102, 115, 115, 125, 125, 131, 131, 139, 139, 143, 143, 167, 167, 176, 176, 182, 182, 201, 201, 206, 206, 218, 218, 267, 267, 268, 268, 275, 275, 293, 293, 327, 327, 332, 332, 355, 355, 362, 362, 372, 372, 406, 406, 436, 436, 438, 438, 482, 482, 484, 484, 531, 531]}, "(ζ, ζ, 0)": {"ζ = 0": [0, 0, 0, 59, 108, 108, 110, 110, 137, 153, 159, 159, 160, 173, 177, 200, 210, 217, 220, 222, 222, 225, 226, 235, 236, 237, 265, 266, 280, 281, 281, 284, 333, 334, 337, 337, 366, 378, 379, 388, 394, 397, 397, 398, 398, 402, 402, 422, 485, 490, 494, 500, 523, 532], "ζ = 1/4*": [41, 73, 103, 106, 114, 124, 124, 135, 137, 146, 146, 153, 161, 165, 167, 180, 185, 189, 195, 195, 208, 212, 240, 242, 244, 258, 267, 269, 274, 282, 293, 306, 328, 332, 338, 343, 351, 358, 368, 377, 377, 381, 398, 402, 403, 422, 447, 448, 467, 469, 497, 498, 511, 528], "ζ = 1/2": [74, 74, 102, 102, 115, 115, 117, 117, 136, 136, 146, 146, 153, 153, 158, 158, 173, 173, 186, 186, 237, 237, 238, 238, 250, 250, 267, 267, 283, 283, 321, 321, 342, 342, 348, 348, 364, 364, 368, 368, 376, 376, 398, 398, 402, 402, 422, 422, 488, 488, 490, 490, 494, 494]}, "(0, 0, ζ)": {"ζ = 0": [0, 0, 0, 59, 108, 108, 110, 110, 137, 153, 159, 159, 160, 173, 173, 200, 200, 210, 217, 220, 222, 222, 226, 235, 235, 237, 265, 266, 280, 280, 281, 281, 333, 333, 337, 337, 378, 379, 388, 394, 397, 397, 398, 398, 402, 402, 422, 422, 485, 490, 493, 500, 506, 523], "ζ = 1/4*": [26, 26, 59, 69, 81, 81, 118, 133, 133, 161, 161, 169, 170, 171, 175, 175, 198, 198, 203, 205, 205, 229, 232, 236, 250, 250, 258, 275, 275, 287, 288, 288, 320, 320, 347, 347, 376, 383, 387, 392, 394, 394, 395, 398, 408, 408, 420, 420, 480, 487, 498, 504, 509, 521], "ζ = 1/2": [53, 53, 53, 53, 92, 92, 117, 117, 142, 142, 173, 173, 174, 174, 188, 188, 188, 188, 197, 197, 198, 198, 234, 234, 263, 263, 266, 266, 283, 283, 300, 300, 305, 305, 351, 351, 381, 381, 387, 387, 392, 392, 396, 396, 413, 413, 416, 416, 481, 481, 505, 505, 516, 516]}}, "density_of_states": {"bin_width_cm-1": 40, "percent_of_modes": [0, 2, 8, 12, 15, 8, 7, 9, 9, 9, 9, 3, 7, 2]}, "mean_frequency_cm-1": 278, "mean_frequency_by_element_cm-1": {"Ni": 235, "Co": 223, "F": 303}, "debye_temperature_of_the_mean_frequency_K": 533, "widest_gap_cm-1": 0, "zero_point_energy_meV_per_atom": 51.6, "vibrational_free_energy_meV_per_atom": {"50 K": 51, "100 K": 50, "200 K": 39, "298 K": 20, "600 K": -79, "1000 K": -267}, "vibrational_entropy_J_per_K_mol_atoms": {"50 K": 1.2, "100 K": 5.5, "200 K": 15.0, "298 K": 22.8, "600 K": 38.8, "1000 K": 51.2}, "isochoric_heat_capacity_J_per_K_mol_atoms": {"50 K": 3.2, "100 K": 9.6, "200 K": 17.8, "298 K": 21.1, "600 K": 23.9, "1000 K": 24.5}, "isochoric_specific_heat_at_298_K_J_per_g_K": 0.654, "mean_on_site_force_constant_N_per_m": {"Ni": 232, "Co": 212, "F": 122}, "rms_displacement_along_one_axis_at_298_K_Å": {"Ni": 0.076, "Co": 0.078, "F": 0.104}, "rms_displacement_along_one_axis_at_0_K_Å": {"Ni": 0.04, "Co": 0.041, "F": 0.062}, "rms_displacement_by_axis_at_298_K_Å": {"Ni": {"c": 0.07, "perpendicular to c": 0.079}, "Co": {"c": 0.07, "perpendicular to c": 0.082}, "F": {"c": 0.087, "perpendicular to c": 0.111}}}, "ground_state": {"method": "r²SCAN+U", "program": "dft", "energy_above_hull_meV_per_atom": 0, "magnetic_order": "antiferromagnetic"}, "notes_on_the_results": {"notes": ["The zone's boundary is listed only where a wave doubles the cell. The softest mode there has 43% of its kinetic energy on Co, 37% on F and 20% on Ni, and moves the atoms mostly perpendicular to c.", "The spectrum has no gap wider than 6 cm⁻¹.", "The forces are those of its calculated antiferromagnetic order at 0 K."]}, "run_times": {"this_property": ["r²SCAN+U single point (18 atoms, 64 k-points, spin-polarised): 24 s on 4 vCPUs (AMD EPYC).", "r²SCAN+U single point, 41 runs (spin-polarised): from 24 s (18 atoms, 64 k-points) to 1.9 min (36 atoms, 32 k-points) on 16 vCPUs (AMD EPYC), summing to 45 min.", "PBEsol+U single point, 5 runs (18 atoms, spin-polarised): from 11 s (32 k-points, light settings) to 30 s (192 k-points) on 4 vCPUs (AMD EPYC), summing to 91 s.", "PBEsol+U search for the lowest filling of the orbitals, 2 runs (18 atoms, 18 k-points, spin-polarised, light settings): 7 s to 3.7 min each on 4 vCPUs.", "PBEsol+U relaxation (18 atoms, 75 k-points, spin-polarised, 5 steps): 14 s on 16 vCPUs (AMD EPYC).", "PBEsol+U single point with band energies, 2 runs (18 atoms, 192 k-points, spin-polarised): 13 s (bands at 45 k-points) and 18 s (bands at 87 k-points) on 16 vCPUs (AMD EPYC).", "PBEsol+U DFPT permittivity and Born charges with their ground state (18 atoms, 75 k-points, further k-points of its own for the field's response, spin-polarised): 95 s on 16 vCPUs (AMD EPYC).", "phonopy, phonon spectrum and thermal properties from given force constants (18 atoms): 2 s on 4 vCPUs (AMD EPYC).", "phonopy, phonon density of states from given force constants (18 atoms): 2 s on 4 vCPUs (AMD EPYC).", "phonopy, phonon dispersion from given force constants (18 atoms): 2 s on 4 vCPUs (AMD EPYC).", "Together these used 13 vCPU-hours."]}}